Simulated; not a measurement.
{"formula": "Ti2Si", "space_group": "Pnma", "property": "electric field gradients and quadrupole couplings", "method": {"name": "r²SCAN", "program": "dft", "known_error": "In our tests on 74 crystals, none a known magnet or with a U, 83 quadrupole couplings lay typically 10% from the measured ones, but small ones can be far off, and in four salts with nearly degenerate d orbitals Fe's Mössbauer splittings were mostly 1.6 to 3 times too large."}, "notes": ["The gradients are for atoms at rest. Vzz is the tensor's principal value of largest size. A coupling is the size of eQVzz/h, for the isotope's tabulated quadrupole moment Q (Stone, IAEA, INDC(NDS)-0833, 2021). A site's number counts its element's sites in the structure's order.", "The gradients are those of the magnetic state, whose order, uneven filling of the orbitals or slight distortion can give a site a gradient or an asymmetry that the structure's symmetry forbids. Where it makes a site's atoms differ, the largest is given. An NQR line leaves out the hyperfine field of that order, which would split it."], "caution": "Some of these results are doubtful; see the notes after them.", "values": {"sites": {"Ti1": {"Vzz_1e21_V_per_m2": -2.31, "asymmetry": 0.15, "Vzz_axis": "along a", "isotope": "49Ti", "quadrupole_coupling_size_MHz": 13.8, "highest_NQR_line_MHz": 2.95}, "Ti2": {"Vzz_1e21_V_per_m2": 1.87, "asymmetry": 0.12, "Vzz_axis": "along a", "isotope": "49Ti", "quadrupole_coupling_size_MHz": 11.2, "highest_NQR_line_MHz": 2.39}, "Si": {"Vzz_1e21_V_per_m2": 3.05, "asymmetry": 0.37}}}, "structure": {"cell": {"a": 5.326, "b": 4.223, "c": 8.122}, "sites": [["Ti", "4c", 0.0982, 0.25, 0.1901], ["Ti", "4c", 0.1569, 0.25, 0.5331], ["Si", "4c", 0.1913, 0.25, 0.8575]], "relaxed_in": "r²SCAN", "starting_structure": "a calculated one from the Open Quantum Materials Database"}, "ground_state": {"method": "r²SCAN", "program": "dft", "energy_above_hull_meV_per_atom": 74, "magnetic_order": "antiferromagnetic", "kind_of_order_is_decided_in_this_method": false}, "notes_on_the_results": {"notes": ["At Si, a coarser mesh of k-points may change the gradient by up to a quarter, or by 0.04 × 10²¹ V/m² where it is small.", "The remaining notes are on the crystal's structure and ground state.", "The crystal lies 74 meV per atom above another structure of this formula, one built by analogy with a form of Hf₂Si, in space group I4/mcm.", "The magnetic order is undecided, since the lowest states are too close to rank with confidence. DFT often gives a metal weak moments that the real one lacks, so this one's may not be real."]}, "run_times": {"this_property": ["r²SCAN single point with electric field gradients, 2 runs (12 atoms, spin-polarised): 53 s (500 k-points) and 1.7 min (1,056 k-points) on 16 vCPUs (AMD EPYC)."]}}